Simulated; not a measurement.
{"formula": "Mg2NiAu", "space_group": "P4/mmm", "property": "Bader charges", "method": {"name": "r²SCAN, with Bader's analysis of the density", "program": "our DFT code", "known_error": "In our tests on over 100 crystals, our DFT code's and VASP's mean charges of an element differed by 0.01 e in the median, and by about 0.3 e at most, in perchlorates, where our DFT code's match a calculation with all the electrons."}, "notes": ["A Bader charge is not an oxidation state: in a salt it's usually smaller, and in an alloy it also counts how the atoms share the space.", "Our own script averages the atoms' charges, and gives any maximum of the density on a bond between two like atoms of a non-metal or metalloid to those atoms.", "Electrons between the atoms, as in an electride, count as an atom's unless the density has a maximum there.", "The values leave out spin–orbit coupling."], "caution": "The crystal's structure or ground state is in some doubt; see the notes after the results.", "values": {"mean_charges_e": {"Mg": 1.59, "Ni": -1.6, "Au": -1.57}, "mean_basin_volumes_Å3": {"Mg": 5.5, "Ni": 23.6, "Au": 27.9}}, "structure": {"cell": {"a": 3.126, "c": 6.4}, "sites": [["Mg", "2g", 0, 0, 0.2305], ["Ni", "1c", 0.5, 0.5, 0], ["Au", "1d", 0.5, 0.5, 0.5]], "relaxed_in": "r²SCAN", "starting_structure": "a calculated one from the Alexandria database"}, "ground_state": {"method": "r²SCAN", "program": "our DFT code", "energy_above_hull_meV_per_atom": 78, "magnetic_order": "antiferromagnetic", "kind_of_order_is_decided_in_this_method": false}, "notes_on_the_results": {"notes": ["The remaining notes are on the crystal's structure and ground state.", "The magnetic order is undecided, since the lowest states are too close to rank with confidence. DFT often gives a metal weak moments that the real one lacks, so this one's may not be real."]}, "run_times": {"this_property": ["Our DFT code, r²SCAN single point with Bader charges (8 atoms, 1,734 k-points, spin-polarised): 44 s on 16 vCPUs (AMD EPYC)."]}}